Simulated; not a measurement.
{"formula": "TaNiIr", "space_group": "Cmcm", "property": "Mössbauer parameters", "of": {"nucleus": "193Ir"}, "method": {"name": "r²SCAN", "program": "dft", "known_error": "These runs use's own PAW data, which differ from the ground state's."}, "notes": ["Spin–orbit coupling is left out, which can move the gradients at and beside Ta and Ir. In our tests it moved some heavy elements' by next to nothing, and Bi's in Bi₂Se₃ by over half.", "Where the asymmetry is near 1, the signs and Vzz's axis say little."], "values": {"sites": {"Ir": {"isomer_shift_mm_per_s": 2.05, "quadrupole_splitting_mm_per_s": -1.88, "Vzz_1e21_V_per_m2": -10.8, "asymmetry": 0.91, "Vzz_axis": "along a"}}}, "structure": {"cell": {"a": 4.196, "b": 8.645, "c": 4.864}, "sites": [["Ta", "4c", 0, 0.2817, 0.25], ["Ni", "4a", 0, 0, 0], ["Ir", "4c", 0, 0.5992, 0.25]], "relaxed_in": "r²SCAN", "starting_structure": "a calculated one from the Alexandria database"}, "ground_state": {"method": "r²SCAN", "program": "dft", "energy_above_hull_meV_per_atom": 40, "magnetic_order": "none"}, "notes_on_the_results": {"notes": ["The parameters are for atoms at rest. Velocities are for the γ ray of 73 keV. The splitting has the sign of eQVzz, for the ground level's tabulated quadrupole moment Q of +751 mb (Stone, IAEA, INDC(NDS)-0833, 2021).", "By Löwdin's projections in the DFT code, Ir's d orbitals hold 7.94 electrons, and dxy + dx²−y² − (dxz + dyz)/2 − dz² is +0.04, with z along the axis of Vzz. These counts move charge from anions to cations, so they compare only between sites with like neighbours, and to about 0.03 electron. A positive imbalance makes Vzz more positive, but uneven p orbitals, which aren't counted, often outweigh it.", "The isomer shift is against Ir metal, from the density at the nucleus by a straight line that is fitted to the measured shifts of 7 sites. So few sites make the known error itself unsure, and five of them are complex ions, which we calculated in salts of our own choice."]}, "run_times": {"this_property": ["r²SCAN single point with electric field gradients (6 atoms, 4,680 k-points): 3.5 min on 4 vCPUs (Intel Xeon).", "r²SCAN single point with electric field gradients on a coarser k-mesh as a check (6 atoms, 2,160 k-points): 93 s on 4 vCPUs (Intel Xeon).", "r²SCAN single point (6 atoms, 960 k-points): 39 s on 4 vCPUs (Intel Xeon).", "Together these used 23 vCPU-minutes."]}}